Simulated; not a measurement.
{"material": "amorphous Si₂₆As₁₄Ge₁₂Te₄₈", "nominal_atomic_percent": {"As": 14.0, "Ge": 12.0, "Si": 26.0, "Te": 48.0}, "how_its_cells_were_made": "A learned potential (a NEP) cooled 6 melts of about 100 atoms (starting temperature 1200 K) at 0.7 K/ps, under 0.3 GPa, and another, PET-MAD, annealed them. VASP, in r²SCAN+rVV10 without spin, then relaxed each glass's atoms and volume at 0 K. The melts were cooled under a load, which was chosen to bring six trial glasses near their measured densities. So fast a quench leaves more disorder than a real glass has, and the composition may really crystallise or unmix.", "cells": 6, "density": {"method": "The volume that VASP's r²SCAN+rVV10 gave after the learned potential's quench.", "known_error": "It was about 4% under the measured density in 32 chalcogenide glasses and films.", "g_per_cm3": 4.57}, "thermal_conductivity": {"method": "Calculated by the harmonic theory of Allen and Feldman, in r²SCAN+rVV10 without spin, by our plane-wave PAW DFT code. That relaxed each cell's atoms again at its volume, to 0.003 eV/Å, and found its force constants by perturbation theory, at 300 eV and Γ. They were interpolated to 4×4×4 wavevectors, with the long-ranged forces of the Born charges. Those forces are left out in cells 2, 3, 4 and 5, and the levels there are smeared by 0.05 eV. A mode's diffusivity sums its couplings to the others by the heat flux, and we gave that sum's delta function a Gaussian's standard deviation of 0.39 to 0.4 meV, which is four spacings of the lower half of the modes. The modes have Bose–Einstein statistics, and the structure is frozen at every temperature. Anharmonicity, the long free paths of sound waves, any electrons' heat and a film's interfaces are left out.", "known_error": "It usually reads low, and it failed its check on changes. For about 35 chalcogenide glasses and films at room temperature, it gave a median of about 0.75 of the measured value, and 0.6 to 1.15 for eight in ten. Most bulk selenides read about 0.7, as did Ge₂Sb₂Te₅, the best-measured film, while one laboratory's films and two Te-rich glasses mostly read high. It followed the changes among bulk Ge–Ga–Se glasses, but among like tellurides it did worse than assuming none. Other temperatures are unchecked, and many such glasses soften or crystallise below 600 K.", "numerical_tests": "In tests on about ten chalcogenide cells, another k-point moved the value at 300 K by up to 4%, and the recommended 500 eV by about 1% at most. Leaving out the Born charges' forces lowered it by 2 to 6%. VASP's force constants, with our own sum, gave 7% more in one cell. Twice the atoms moved GeSe₂'s by −1 ± 3%.", "at_300_k_w_per_m_k": 0.131, "its_standard_error_over_the_cells": 0.003, "by_cell_at_300_k_w_per_m_k": {"1": 0.121, "2": 0.142, "3": 0.137, "4": 0.129, "5": 0.129, "6": 0.13}, "thermal_diffusivity_at_300_k_mm2_per_s": 0.109, "by_temperature_w_per_m_k": {"100 K": 0.12, "150 K": 0.126, "200 K": 0.129, "250 K": 0.13, "300 K": 0.131, "400 K": 0.132, "500 K": 0.133, "600 K": 0.133}, "notes_on_the_results": {"cautions": ["Cell 3: Its response to a field was very uneven, or off by over 10% by the program's estimate, so it was run again without the field."]}}, "minimum_thermal_conductivity": {"method": "Cahill and Pohl's formula, for comparison, with the speeds of sound from Voigt's averages of VASP's r²SCAN+rVV10 elastic constants. For those a learned potential proposed how the ions follow a strain.", "known_error": "It reads high. For about 35 chalcogenides, the value at 300 K was a median 1.3 times the measured one, and 1.1 to 2.1 for eight in ten. Such cells' Young's moduli average about 14% under the measured ones, so the speeds are probably a little low.", "longitudinal_and_transverse_speeds_km_per_s": [2.53, 1.39], "at_300_k_w_per_m_k": 0.29, "at_high_temperature_w_per_m_k": 0.29}, "thermodynamics": {"method": "Our harmonic sums over the same r²SCAN+rVV10 modes of our DFT code, at constant volume.", "known_error": "They weren't checked against measurements. They leave out anharmonicity, expansion, the glass transition and the configurational entropy.", "heat_capacity_j_per_g_k": {"100 K": 0.186, "150 K": 0.223, "200 K": 0.243, "250 K": 0.256, "300 K": 0.264, "400 K": 0.272, "500 K": 0.276, "600 K": 0.279}, "vibrational_entropy_at_300_k_j_per_k_and_mole_of_atoms": 39.7, "zero_point_energy_mev_per_atom": 30.8}, "vibrations": {"method": "Our sums over the same harmonic r²SCAN+rVV10 modes and Allen–Feldman diffusivities of our DFT code, with the cells pooled. A participation ratio is 1 where all atoms share a mode's energy equally.", "known_error": "They weren't checked against measurements. In four cells of various glasses, VASP's wavenumbers agreed within about 5 cm⁻¹ (root mean square). So small a cell describes the lowest band poorly, and overstates a localised mode's participation ratio.", "columns": ["per cent of the modes", "their mean diffusivity in mm²/s", "per cent of the conductivity at 300 K", "their mean participation ratio at Γ", "per cent of the infrared intensity at Γ, by the Born charges of cells 1 and 6"], "by_wavenumber_per_cm": {"0 to 50": [16.0, 0.295, 46.8, 0.31, 2.6], "50 to 100": [27.3, 0.149, 40.0, 0.37, 7.3], "100 to 150": [13.9, 0.055, 7.4, 0.23, 6.4], "150 to 200": [10.9, 0.018, 1.8, 0.1, 10.2], "200 to 250": [6.9, 0.009, 0.6, 0.06, 10.2], "250 to 300": [2.6, 0.007, 0.2, 0.04, 7.5], "300 to 350": [8.4, 0.02, 1.4, 0.06, 27.3], "350 to 400": [10.3, 0.024, 1.9, 0.08, 23.7], "400 to 450": [2.2, 0.004, 0.1, 0.03, 4.0], "450 to 500": [1.2, 0.001, 0.0, 0.03, 0.9], "500 to 550": [0.2, 0.0, 0.0, 0.03, 0.1]}}, "run_times": ["r²SCAN+rVV10 relaxation, perturbation theory with a field and Allen–Feldman sums in our DFT code, 3 runs (100 atoms): 1,029 to 1,072 s each on 16 vCPUs (AMD EPYC).", "r²SCAN+rVV10 relaxation, perturbation theory and Allen–Feldman sums in our DFT code, 4 runs (100 atoms): 781 to 929 s each on 16 vCPUs (AMD EPYC)."]}